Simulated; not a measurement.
{"formula": "Ba3CaRu2O9", "space_group": "P-3m1", "property": "surface energy and band edges", "of": {"face": "(1 0 -1 1)", "termination": "half a plane of CaO2, with BaO at 0.69 Å beneath it as cut"}, "method": {"name": "r²SCAN on a slab, with HSE06 for the band edges that are marked so", "program": "dft"}, "notes": ["The cut leaves half of one plane on each side, and a face that ends in a whole plane can have very different values.", "The cut breaks 23.6 Ba–O (2.88 to 2.91 Å), 5.9 Ca–O (2.25 Å) and 3.9 Ru–O (2.04 Å) bonds per nm², for the two new faces together.", "The slab is bare and stoichiometric. A learned potential (PET-OMat) chose its cut and starting positions, from which r²SCAN relaxed it, with its middle held.", "The remaining notes are on the crystal's structure and ground state.", "r²SCAN can choose the wrong magnetic order, or give one to a crystal that really has none."], "caution": "Some of these results are doubtful; see the notes after them.", "structure": {"cell": {"a": 5.814, "c": 7.162}, "sites": [["Ba", "1a", 0, 0, 0], ["Ba", "2d", "1/3", "2/3", 0.3287], ["Ca", "1b", 0, 0, 0.5], ["Ru", "2d", "1/3", "2/3", 0.838], ["O", "3e", 0.5, 0, 0], ["O", "6i", 0.1794, 0.8206, 0.687]], "relaxed_in": "r²SCAN", "starting_structure": "a calculated one from the Materials Project", "slab": {"atoms": 150, "thickness_A": 20.6, "surface_cell": {"a": 5.81, "b": 17.51, "gamma": 90.0}}}, "values": {"surface_energy_J_per_m2": null, "ionisation_energy_eV": null, "electron_affinity_eV": null}, "ground_state": {"method": "r²SCAN", "program": "dft", "energy_above_hull_meV_per_atom": 0, "magnetic_order": "antiferromagnetic"}, "notes_on_the_results": {"notes": ["The slab, or the cell that it's set against, may not have kept the crystal's state of spins and orbitals, since the slab has under a quarter of that cell's gap. So its figures are unreliable, and none is given as a value.", "The remaining notes are on the crystal's structure and ground state.", "Without a U, the gap in r²SCAN of a compound with moments on an open d shell can be several times too narrow.", "The ground state leaves out spin–orbit coupling, which is strong on Ru, and can change or remove the moments, and with them the order and any gap."], "on_the_method": {"known_error": "None applies, since it gives no value."}}, "run_times": {"this_property": ["The learned potential PET-OMat, first guess at the structure, which DFT may not use (15 atoms): 11 s on 4 vCPUs (AMD EPYC).", "The learned potential PET-OMat, screening and relaxations of candidate slabs, 3 runs (at most 96 atoms): from 68 s (1 face) to 5.4 min (12 faces) on 16 vCPUs (AMD EPYC), summing to 8.7 min.", "r²SCAN relaxation in a fixed cell, 8 runs (spin-polarised, cell with vacuum): from 41 s (45 atoms, 9 k-points, 6 steps) to 17 min (90 atoms, 21 k-points, 7 steps) on 16 vCPUs, summing to 33 min.", "r²SCAN relaxation in a fixed cell (150 atoms, 21 k-points, spin-polarised, cell with vacuum, 7 steps): 25 min on 32 vCPUs (Intel Xeon).", "r²SCAN single point, 15 runs (spin-polarised): from 22 s (15 atoms, 225 k-points) to 18 min (90 atoms, 40 k-points, cell with vacuum) on 16 vCPUs, summing to 54 min.", "r²SCAN single point, 2 runs (15 atoms, spin-polarised): 68 s (96 k-points) and 2.5 min (180 k-points) on 4 vCPUs (Intel Xeon).", "r²SCAN single point (150 atoms, 40 k-points, spin-polarised, cell with vacuum): 35 min on 32 vCPUs (Intel Xeon).", "r²SCAN single point with band energies, 3 runs (spin-polarised, cell with vacuum): from 5.5 min (75 atoms, 25 k-points, bands at 18 k-points) to 13 min (90 atoms, 15 k-points, bands at 22 k-points) on 16 vCPUs (Intel Xeon), summing to 24 min.", "r²SCAN single point with band energies (15 atoms, 36 k-points, bands at 1 k-point, spin-polarised): 18 s on 4 vCPUs (Intel Xeon).", "r²SCAN single point with band energies (150 atoms, 40 k-points, bands at 22 k-points, spin-polarised, cell with vacuum): 29 min on 32 vCPUs (Intel Xeon).", "HSE06 single point with band energies (15 atoms, 36 k-points, bands at 1 k-point, spin-polarised): 65 s on 16 vCPUs (Intel Xeon).", "HSE06 single point, 3 runs (spin-polarised, cell with vacuum): from 2.1 min to 4.8 min (both of those: 45 atoms, 9 k-points) on 16 vCPUs, summing to 10 min.", "HSE06 single point (90 atoms, 8 k-points, spin-polarised, cell with vacuum): 27 min on 32 vCPUs (Intel Xeon).", "Together these used 97 vCPU-hours.", "These runs were for 4 cuts of its faces together."]}}